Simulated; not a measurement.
{"formula": "PtSi3P2", "space_group": "P1", "property": "surface energy and band edges", "of": {"face": "(2 0 -3)", "terminations": ["SiP, with PtSi2P at 0.22 Å beneath it as cut", "PtSi2P, with SiP at 0.22 Å beneath it as cut"]}, "method": {"name": "r²SCAN on a slab, with HSE06 for the band edges that are marked so", "program": "dft", "known_error": "In our tests on ten faces, ionisation energies were on average 0.4 eV off in HSE06 and 0.8 in r²SCAN, and up to 1.1 and 1.7 too low (MgO), and seven faces' affinities 0.3 and 0.4 eV off on average, and up to 0.9 and 1.2; the surface energy is untested."}, "notes": ["The band edges given are the crystal's own.", "Broken Si–P and Si–Si bonds may be left dangling, and a face that rebonds can have a far lower energy and other band edges.", "The surface stress is rough: in our test on one face of a metal, it went from 0.8 to 1.9 N/m with the mesh and the thickness.", "The cut breaks 4.4 Pt–Si (2.37 to 2.45 Å), 4.4 Si–P (2.27 to 2.33 Å), 2.7 Pt–P (2.44 to 2.46 Å) and 0.9 Si–Si (2.36 Å) bonds per nm², for the two new faces together.", "The slab's two sides differ, so its energy and stress are their means, and any pair of numbers is in the order of the terminations.", "The slab is bare and stoichiometric. A learned potential (PET-OMat) chose its cut and starting positions, from which r²SCAN relaxed it, with its middle held. A reconstruction may have been missed.", "The values leave out spin–orbit coupling."], "caution": "Some of these results are doubtful; see the notes after them.", "structure": {"cell": {"a": 4.868, "b": 5.502, "c": 8.104, "alpha": 91.51, "beta": 93.48, "gamma": 108.03}, "sites": [["Pt", "1a", 0, 0, 0], ["Pt", "1a", 0.1471, 0.283, 0.442], ["Si", "1a", 0.2045, 0.7375, 0.8379], ["Si", "1a", 0.3245, 0.0389, 0.2457], ["Si", "1a", 0.5012, 0.3092, 0.6743], ["Si", "1a", 0.7083, 0.6155, 0.1107], ["Si", "1a", 0.8134, 0.2471, 0.1961], ["Si", "1a", 0.8156, 0.8932, 0.5152], ["P", "1a", 0.339, 0.403, 0.9203], ["P", "1a", 0.4431, 0.682, 0.3273], ["P", "1a", 0.6423, 0.9778, 0.7593], ["P", "1a", 0.9427, 0.5554, 0.6046]], "relaxed_in": "r²SCAN", "starting_structure": "a calculated one from the Materials Project", "slab": {"atoms": 108, "thickness_A": 16.4, "surface_cell": {"a": 5.5, "b": 20.57, "gamma": 88.5}}}, "values": {"mean_surface_energy_J_per_m2": 1.57, "ionisation_energy_eV": [5.19, 5.18], "electron_affinity_eV": [4.48, 4.47], "ionisation_energy_hse06_eV": [5.34, 5.31], "electron_affinity_hse06_eV": [4.32, 4.28], "work_function_eV": [4.95, 4.94], "mean_tensile_surface_stress_averaged_over_directions_N_per_m": 0.2, "outer_atoms_move_out_from_slab_middle_A": [{"Si": {"least": -0.61, "greatest": -0.06}, "P": 0.1}, {"Pt": -0.23, "Si": {"least": -0.68, "greatest": 0.01}, "P": 0.18}]}, "ground_state": {"method": "r²SCAN", "program": "dft", "energy_above_hull_meV_per_atom": 0, "magnetic_order": "none"}, "notes_on_the_results": {"notes": ["Relaxing moves Si atoms by up to 1.1 Å, so the values are of a face that has rearranged, and may no longer end as it was cut.", "The slab has no gap, because its faces have states of their own or charge passes between them. Moments or a larger reconstruction could open a gap and lower the energy.", "HSE06 was run on a mesh that is coarse for a slab with no gap, so its band edges are less sure.", "Another cut of this face gives 1.57 J/m², as the mean of its two sides.", "The remaining notes are on the crystal's structure and ground state.", "At its size, the gap in r²SCAN is typically 20 to 40% too narrow, by our tests, and can be under half the real one."]}, "run_times": {"this_property": ["The learned potential PET-OMat, first guess at the structure, which DFT may not use (12 atoms): 11 s on 4 vCPUs (AMD EPYC).", "The learned potential PET-OMat, screening and relaxations of candidate slabs, 5 runs (at most 128 atoms): from 70 s (1 face) to 6.8 min (18 faces) on 16 vCPUs (AMD EPYC), summing to 15 min.", "r²SCAN single point, 43 runs: from 13 s (12 atoms, 180 k-points) to 7.0 min (144 atoms, 24 k-points, cell with vacuum) on 16 vCPUs, summing to 1.8 h.", "r²SCAN relaxation in a fixed cell, 15 runs (cell with vacuum): from 44 s (48 atoms, 8 k-points, 6 steps) to 12 min (108 atoms, 16 k-points, 14 steps) on 16 vCPUs (AMD EPYC), summing to 48 min.", "r²SCAN single point with band energies (72 atoms, 50 k-points, bands at 22 k-points, cell with vacuum): 3.8 min on 16 vCPUs (AMD EPYC).", "r²SCAN single point with band energies, 2 runs (12 atoms, bands at 1 k-point): 21 s (80 k-points) and 24 s (96 k-points) on 4 vCPUs (AMD EPYC).", "HSE06 single point with band energies (12 atoms, 80 k-points, bands at 7 k-points): 50 s on 16 vCPUs (Intel Xeon).", "HSE06 single point, 5 runs (cell with vacuum): from 28 min (48 atoms, 8 k-points) to 53 min (72 atoms, 5 k-points) on 16 vCPUs (AMD EPYC), summing to 3.4 h.", "Together these used 101 vCPU-hours.", "These runs were for 8 cuts of its faces together."]}}